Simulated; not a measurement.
{"formula": "Zn2TeSe", "space_group": "R3m", "property": "dielectric response", "method": {"name": "r²SCAN perturbation theory for the field, and r²SCAN+rVV10 finite displacements for the vibrations, at 0 K", "program": "dft", "known_error": "In our tests against measurements, in r²SCAN, electronic permittivities of main-group and closed-shell compounds were typically 4% too high (65 crystals), and static ones under 20 were 4% off (85, mostly measured at room temperature)."}, "notes": ["In our tests on crystals that have gaps under 1.5 eV and no Pb or Bi, the electronic permittivity was up to 40% off.", "The indices and the reflectance, at normal incidence, hold well below the gap and above the vibrations, and the polarisability is by Clausius and Mossotti's relation. A single permittivity is a mean over directions, and the single index and the reflectance follow from the mean electronic permittivity. The principal indices are listed lowest first, and the birefringence is their spread.", "Tensors have x along a and y in the plane of a and b, and a Born tensor is that of the atom at its site's listed position, with a row for each direction of the field. An element's sites are numbered in the structure's order.", "The listed frequencies are harmonic, at Γ and transverse, with each degenerate set given once. Stability away from Γ wasn't calculated.", "The static permittivity is for a cell that keeps its shape, so it leaves out any part from a piezoelectric strain.", "The values leave out spin–orbit coupling.", "The remaining notes are on the crystal's structure and ground state.", "Without spin–orbit coupling, a narrow gap in r²SCAN+rVV10 of a compound of Sb, Te, Hg or Tl can be too wide as well as too narrow.", "With spin–orbit coupling a gap in r²SCAN+rVV10 is usually too narrow, so it needn't be nearer the real one than the gap without."], "caution": "Some of these results are doubtful; see the notes after them.", "values": {"static_permittivity": 10.1, "electronic_permittivity": 7.22, "ionic_permittivity": 2.9, "refractive_index": 2.69, "principal_refractive_indices": [2.687, 2.687, 2.688], "birefringence": 0.001, "reflectance_below_the_gap": 0.209, "electronic_polarisability_Å3_per_formula_unit": 16.3, "static_permittivity_tensor": [[10.2, 0, 0], [0, 10.2, 0], [0, 0, 9.97]], "electronic_permittivity_tensor": [[7.22, 0, 0], [0, 7.22, 0], [0, 0, 7.22]], "born_charges_e": [{"site": "Zn1", "mean": 1.93, "tensor": [[1.91, 0, 0], [0, 1.91, 0], [0, 0, 1.97]]}, {"site": "Zn2", "mean": 2.13, "tensor": [[2.15, 0, 0], [0, 2.15, 0], [0, 0, 2.1]]}, {"site": "Te", "mean": -1.84, "tensor": [[-1.82, 0, 0], [0, -1.82, 0], [0, 0, -1.89]]}, {"site": "Se", "mean": -2.22, "tensor": [[-2.24, 0, 0], [0, -2.24, 0], [0, 0, -2.19]]}], "infrared_active_frequencies_cm-1": [47, 157, 180, 184, 196, 214], "permittivity_that_each_adds": [0.0, 0.0, 0.51, 1.32, 0.66, 0.4], "other_optical_frequencies_cm-1": [], "highest_polar_longitudinal_frequency_cm-1": 238}, "structure": {"cell": {"a": 4.151, "c": 20.311}, "sites": [["Zn", "3a", 0, 0, 0], ["Zn", "3a", 0, 0, 0.4894], ["Te", "3a", 0, 0, 0.6189], ["Se", "3a", 0, 0, 0.1201]], "relaxed_in": "r²SCAN+rVV10", "starting_structure": "a calculated one from the Materials Project"}, "ground_state": {"method": "r²SCAN+rVV10", "program": "dft", "energy_above_hull_meV_per_atom": 31, "magnetic_order": "none"}, "notes_on_the_results": {"notes": ["The least direct gap is only 1.03 eV in r²SCAN, whose gaps are usually too narrow, so the electronic permittivity and the figures that follow from it may be too large. In our tests r²SCAN's ε∞ was 7% above measurement in GaAs, but 29% in Cu₂O, whose band edge has d states.", "Of the 2.90 that the ions add to the mean permittivity, 1.32 comes from the vibration at 184 cm⁻¹ (kinetic energy 50% Zn and 49% Se), 0.66 from that at 196 cm⁻¹ (64% Zn and 36% Te) and 0.51 from that at 180 cm⁻¹ (67% Zn and 33% Te). The polar vibrations' mean frequency, weighted by what each adds and taken over inverse squares, is 189 cm⁻¹.", "The lowest optical vibration's kinetic energy is 46% Zn, 27% Se and 27% Te, and the highest one's 55% Zn and 45% Se.", "The remaining notes are on the crystal's structure and ground state.", "Another structure of this formula, one from Alexandria in space group I-42d, lies 17 meV per atom below the crystal."]}, "run_times": {"this_property": ["r²SCAN+rVV10 finite-difference Γ-point phonons with their ground state (4 atoms, 256 k-points): 34 s on 4 vCPUs (AMD EPYC 9R45).", "r²SCAN DFPT permittivity and Born charges with their ground state (4 atoms, 256 k-points, 864-point k-mesh for the density and further k-points of its own for the field's response): 63 s on 4 vCPUs (AMD EPYC).", "Together these used 6.5 vCPU-minutes."]}}